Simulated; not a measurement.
{"formula": "SrMg2AuGe", "space_group": "I4mm", "property": "plasma frequency and Fermi velocity", "method": {"name": "r²SCAN", "program": "The DFT code and BoltzTraP2 26.3.1", "known_error": "In our tests on 28 metals, its plasma frequencies missed the measured ones by 13% in the median and were mostly too high, most of all in the magnets Fe and FeSn, at 1.7 and 2.6 times the measured."}, "notes": ["BoltzTraP2 interpolated the bands from 444 irreducible k-points. The sums over the Fermi surface are at 300 K, without spin–orbit coupling. The plasma frequency is Drude's, unscreened. All electrons are taken to have one mean free path λ, which isn't calculated. Correlations that make electrons heavier are left out."], "structure": {"cell": {"a": 4.454, "c": 11.754}, "sites": [["Sr", "2a", 0, 0, 0], ["Mg", "4b", 0, 0.5, 0.2413], ["Au", "2a", 0, 0, 0.3813], ["Ge", "2a", 0, 0, 0.6035]], "relaxed_in": "r²SCAN", "starting_structure": "a calculated one from the Open Quantum Materials Database"}, "values": {"plasma_frequency_eV": 4.65, "rms_fermi_velocity_1e5_m_per_s": 7.34, "resistivity_times_mean_free_path_1e-16_ohm_m2": 17.5, "lowest_plasma_frequency_eV": 3.93, "highest_plasma_frequency_eV": 5.82, "resistivity_times_mean_free_path_along_best_axis_1e-16_ohm_m2": 12.9, "resistivity_times_mean_free_path_along_worst_axis_1e-16_ohm_m2": 21.3}, "ground_state": {"method": "r²SCAN", "program": "dft", "energy_above_hull_meV_per_atom": 8, "magnetic_order": "none"}, "notes_on_the_results": {"notes": ["The plasma frequency is 3.93 eV in the ab plane and 5.82 along c, with a root mean square of 4.65. On their own k-mesh, these sums have 0.36 states per eV and atom at the Fermi level.", "The resistivity times λ is 21.3 × 10⁻¹⁶ Ω m² in the ab plane and 12.9 along c, with a harmonic mean of 17.5."]}, "run_times": {"this_property": ["r²SCAN single point with band energies, 4 runs (5 atoms, 400 k-points): from 12 s (bands at 87 k-points) to 32 s (bands at 320 k-points) on 4 vCPUs (AMD EPYC), summing to 99 s.", "r²SCAN single point with band energies (5 atoms, 400 k-points, bands at 444 k-points): 18 s on 16 vCPUs (AMD EPYC).", "BoltzTraP2, band interpolation and Boltzmann transport, 3 runs (5 atoms, 4 bands): from 10 s (87 irreducible k-points) to 12 s (444 irreducible k-points) on 4 vCPUs (AMD EPYC), summing to 34 s.", "Together these used 14 vCPU-minutes."]}}